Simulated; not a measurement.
{"material": "RuAl on Si(001)", "family": "metallic compounds on silicon and germanium", "design": {"semiconductor": "Si", "face": "(001)", "contact": "RuAl"}, "name": "RuAl on Si(001)", "semiconductor": "Si", "semiconductor_face": "(001)", "contact": "RuAl", "contact_structure": "CsCl type", "contact_space_group": "Pm-3m", "spin": "none, so any magnetic order is left out", "terminating_element": null, "segregated_element": null, "method": "Periodic cells of alternating semiconductor and contact, each with two interfaces and its own orientation of the contact, which takes the strain. The learned potential PET-MAD chose each cell's endings and arrangement. Our DFT code then relaxed all but the semiconductor's middle in r²SCAN (PAW, 480 eV). A barrier joins r²SCAN's Fermi level to the bulk's HSE06 band edges through the electrostatic potential in that middle, with spin–orbit coupling in the valence edge. It and the interface energy are means of the cell's two interfaces. The interface energy is against the bulk semiconductor and the strained contact, whose strain energy is the learned potential's, at the chemical potentials given, which are in the middle of any range that is left free, and against the pure element for any added atoms. That with no reservoir has each cell at the potentials that favour it least, of those that the two crystals allow. A relaxation has settled once its forces are under 0.12 eV/Å and the next step promises under 0.03 eV, or once they are under 0.35 eV/Å and two steps have gained under 0.03 eV.", "check_against_measurements": {"summary": "This method failed its comparison with measurements on such contacts. Against published barriers of 12 compound contacts on Si and Ge, half of them sputtered nitrides and most with one reading, it was 0.30 eV off (root mean square). The difference between two contacts was 0.36 eV off, which is worse than the 0.26 eV of predicting none, and had the right sign in only 7 of 18 pairs that differ by 0.2 eV or more. Three of the nitrides, including the worst miss, had an amorphous layer at the interface, which the calculation lacks, but it fails without them too. SiGe and interface energies are unchecked. So these values are this method's, and aren't known to be a real contact's.", "properties": {}}, "notes": ["every interface is clean and at 0 K; the search lets the outer 3 to 4 Å of each crystal mix, which for a reactive metal can take up most or all of the contact, as that may be only 11 Å thick", "the search is short and can miss the lowest arrangement, and the barriers have no image lowering or band bending", "the k-mesh is shifted to leave out the zone's centre, so states at a band's very edge aren't sampled; a negative barrier means that the Fermi level lies in the band, and its size is rough", "VASP supplied the band edges' small steps from the k-mesh to the true extrema, and the spin–orbit shift"], "caution": "Some of these results are doubtful; see the notes after them.", "electron_barrier_eV": 0.68, "hole_barrier_eV": 0.44, "hse06_band_gap_eV": 1.12, "interface_energy_J_per_m2": 0.05, "interface_energy_with_no_reservoir_J_per_m2": 0.83, "values_are": "means over the cells", "cells_without_a_result": 0, "barrier_standard_error_eV": 0.14, "barrier_standard_error_is": "from the 0.14 eV by which such a contact's cells usually scatter", "chemical_potentials_against_the_elements_eV": {"Si": 0.0, "Ru": -0.71, "Al": -0.71}, "cells": [{"contact_face": "(100)", "contact_strains_percent": [2.0, 2.0], "area_angstrom2": 74.0, "formula": "Al32Ru42Si99", "electron_barrier_eV": 0.68, "hole_barrier_eV": 0.44, "interface_energy_J_per_m2": 0.05, "rough_electron_barriers_at_the_semiconductors_upper_and_lower_faces_from_the_field_in_its_middle_eV": [0.62, 0.73], "k_mesh": [4, 4, 1], "largest_force_eV_per_angstrom": 0.112, "relaxation_settled": true, "thickest_mixed_layer_angstrom": 1.7, "contact_atoms": 74, "contact_atoms_over_3.6_angstrom_from_the_semiconductors": 40, "structure_from_the_learned_potential": {"lattice_angstrom": [[3.846, 7.693, 0.0], [-7.693, 3.846, 0.0], [1.427, 1.867, 39.389]], "species": ["Ru", "Ru", "Ru", "Ru", "Ru", "Ru", "Ru", "Ru", "Al", "Al", "Al", "Al", "Al", "Al", "Al", "Al", "Ru", "Ru", "Ru", "Ru", "Ru", "Ru", "Ru", "Ru", "Si", "Si", "Si", "Si", "Si", "Si", "Si", "Si", "Si", "Ru", "Si", "Si", "Si", "Si", "Si", "Si", "Si", "Si", "Si", "Si", "Si", "Si", "Si", "Si", "Si", "Si", "Si", "Si", "Si", "Si", "Si", "Si", "Si", "Si", "Si", "Si", "Si", "Si", "Si", "Si", "Si", "Si", "Si", "Si", "Si", "Si", "Si", "Si", "Si", "Si", "Si", "Si", "Si", "Si", "Si", "Si", "Si", "Si", "Si", "Si", "Si", "Si", "Si", "Si", "Si", "Si", "Si", "Si", "Si", "Si", "Si", "Si", "Si", "Si", "Si", "Si", "Si", "Si", "Si", "Si", "Si", "Si", "Si", "Si", "Si", "Si", "Si", "Si", "Si", "Si", "Si", "Si", "Ru", "Si", "Si", "Si", "Si", "Si", "Si", "Si", "Si", "Ru", "Ru", "Ru", "Ru", "Ru", "Ru", "Ru", "Ru", "Al", "Al", "Al", "Al", "Al", "Al", "Al", "Al", "Ru", "Ru", "Ru", "Ru", "Ru", "Ru", "Ru", "Ru", "Al", "Al", "Al", "Al", "Al", "Al", "Al", "Al", "Ru", "Ru", "Ru", "Ru", "Ru", "Ru", "Ru", "Ru", "Al", "Al", "Al", "Al", "Al", "Al", "Al", "Al"], "cartesian_positions_angstrom": [[1.208, 6.734, -16.782], [-3.616, 1.929, -16.78], [-1.695, 5.772, -16.774], [-0.717, 2.893, -16.774], [-2.654, 8.657, -16.76], [-5.536, 7.693, -16.758], [-4.583, 4.811, -16.754], [-7.451, 3.843, -16.743], [-1.688, 0.951, -15.432], [-2.684, 3.855, -15.412], [-0.701, 7.686, -15.411], [0.26, 4.857, -15.401], [-3.641, 6.721, -15.382], [-6.475, 5.754, -15.374], [-5.533, 2.895, -15.373], [-4.59, 9.62, -15.371], [-0.684, 2.946, -13.824], [-3.621, 1.916, -13.775], [-1.709, 5.792, -13.77], [-2.654, 8.619, -13.754], [1.223, 6.724, -13.686], [-5.569, 7.677, -13.65], [-7.452, 3.814, -13.576], [-4.635, 4.793, -13.556], [-1.654, 1.105, -12.796], [-2.486, 3.843, -12.673], [-0.81, 7.642, -12.6], [-1.709, 10.467, -12.535], [-3.618, 6.762, -12.525], [-4.511, 9.446, -12.517], [0.192, 4.856, -12.474], [-6.623, 5.882, -12.444], [-4.054, 4.372, -11.149], [0.847, 8.2, -11.078], [3.309, 7.591, -11.011], [-0.602, 9.874, -10.437], [0.133, 5.979, -10.32], [0.326, 1.906, -10.165], [-3.748, 6.456, -10.092], [-4.044, 9.237, -10.069], [-1.891, 1.802, -9.193], [-1.808, 5.855, -8.941], [-2.125, 9.617, -8.752], [1.814, 5.685, -8.724], [-5.604, 5.879, -8.722], [-1.984, 3.792, -7.701], [1.974, 7.723, -7.544], [-1.866, 7.684, -7.448], [-5.769, 3.88, -7.457], [1.879, 3.851, -7.312], [0.063, 7.715, -6.127], [-3.813, 3.827, -6.164], [-3.814, 7.69, -6.089], [-7.694, 3.868, -6.113], [-0.119, 3.824, -6.141], [0.0, 9.616, -4.76], [-3.846, 5.77, -4.76], [-3.846, 9.616, -4.76], [0.0, 1.923, -4.76], [0.0, 5.77, -4.76], [1.923, 5.77, -3.4], [-1.923, 1.923, -3.4], [-1.923, 5.77, -3.4], [-1.923, 9.616, -3.4], [-5.77, 5.77, -3.4], [1.923, 7.693, -2.04], [-1.923, 3.846, -2.04], [-1.923, 7.693, -2.04], [-5.77, 3.846, -2.04], [-5.77, 7.693, -2.04], [-3.846, 7.693, -0.68], [-7.693, 3.846, -0.68], [0.0, 3.846, -0.68], [0.0, 7.693, -0.68], [-3.846, 3.846, -0.68], [-3.846, 9.616, 0.68], [0.0, 1.923, 0.68], [0.0, 5.77, 0.68], [0.0, 9.616, 0.68], [-3.846, 5.77, 0.68], [-1.923, 5.77, 2.04], [-1.923, 9.616, 2.04], [-5.77, 5.77, 2.04], [1.923, 5.77, 2.04], [-1.923, 1.923, 2.04], [-1.923, 7.693, 3.4], [-5.77, 3.846, 3.4], [-5.77, 7.693, 3.4], [1.923, 7.693, 3.4], [-1.923, 3.846, 3.4], [0.0, 3.846, 4.76], [0.0, 7.693, 4.76], [-3.846, 3.846, 4.76], [-3.846, 7.693, 4.76], [-3.846, 11.539, 4.76], [-0.019, 5.779, 6.128], [0.047, 9.602, 6.118], [-3.848, 5.761, 6.115], [-3.906, 9.628, 6.14], [0.026, 1.926, 6.124], [-1.919, 9.619, 7.406], [-1.944, 5.771, 7.487], [-5.745, 5.748, 7.501], [-1.866, 1.907, 7.509], [1.844, 5.825, 7.566], [-1.981, 7.737, 8.795], [-5.791, 3.778, 8.813], [-1.923, 3.847, 8.846], [-5.707, 7.676, 8.849], [1.902, 7.774, 9.043], [-3.883, 3.56, 10.137], [0.032, 3.792, 10.166], [-3.788, 10.871, 10.172], [-3.924, 8.359, 10.327], [0.059, 8.761, 10.368], [0.313, 5.991, 10.972], [-1.732, 7.331, 11.061], [-4.059, 4.634, 12.366], [-0.236, 2.832, 12.392], [-7.044, 3.769, 12.433], [-4.966, 7.724, 12.472], [-3.148, 1.828, 12.543], [1.762, 6.708, 12.629], [-1.337, 5.604, 12.654], [-2.239, 8.783, 12.696], [-5.99, 5.72, 13.479], [0.706, 4.752, 13.622], [-3.163, 6.669, 13.655], [-1.201, 0.932, 13.656], [-2.18, 3.717, 13.677], [-0.297, 7.629, 13.717], [-5.072, 2.882, 13.717], [-4.129, 9.597, 13.816], [-0.226, 2.836, 15.309], [-4.101, 4.779, 15.32], [-5.077, 7.618, 15.322], [-6.978, 3.835, 15.34], [-3.166, 1.851, 15.355], [-1.224, 5.711, 15.356], [1.631, 6.702, 15.369], [-2.177, 8.595, 15.387], [-6.024, 5.722, 16.706], [0.705, 4.751, 16.711], [-2.182, 3.787, 16.711], [-1.215, 0.923, 16.717], [-3.152, 6.676, 16.722], [-5.067, 2.848, 16.736], [-0.267, 7.638, 16.744], [-4.112, 9.569, 16.744], [-2.191, 8.606, 18.223], [-1.228, 5.711, 18.213], [1.665, 6.684, 18.217], [-5.067, 7.644, 18.213], [-4.102, 4.759, 18.212], [-3.144, 1.874, 18.215], [-0.26, 2.836, 18.206], [-6.995, 3.799, 18.214], [-3.148, 6.68, 19.679], [-2.185, 3.795, 19.67], [0.701, 4.757, 19.662], [-6.03, 5.718, 19.668], [-5.07, 2.835, 19.673], [-0.264, 7.641, 19.671], [-1.221, 0.913, 19.672], [-4.109, 9.565, 19.683], [-2.186, 8.606, 21.134], [-1.221, 5.716, 21.126], [1.659, 6.68, 21.126], [-5.076, 7.639, 21.132], [-4.113, 4.753, 21.131], [-3.151, 1.873, 21.126], [-0.253, 2.84, 21.122], [-6.985, 3.794, 21.132]]}, "structure_relaxed_in_r2scan": {"lattice_angstrom": [[3.846, 7.693, 0.0], [-7.693, 3.846, 0.0], [1.511, 1.795, 39.265]], "species": ["Ru", "Ru", "Ru", "Ru", "Ru", "Ru", "Ru", "Ru", "Al", "Al", "Al", "Al", "Al", "Al", "Al", "Al", "Ru", "Ru", "Ru", "Ru", "Ru", "Ru", "Ru", "Ru", "Si", "Si", "Si", "Si", "Si", "Si", "Si", "Si", "Si", "Ru", "Si", "Si", "Si", "Si", "Si", "Si", "Si", "Si", "Si", "Si", "Si", "Si", "Si", "Si", "Si", "Si", "Si", "Si", "Si", "Si", "Si", "Si", "Si", "Si", "Si", "Si", "Si", "Si", "Si", "Si", "Si", "Si", "Si", "Si", "Si", "Si", "Si", "Si", "Si", "Si", "Si", "Si", "Si", "Si", "Si", "Si", "Si", "Si", "Si", "Si", "Si", "Si", "Si", "Si", "Si", "Si", "Si", "Si", "Si", "Si", "Si", "Si", "Si", "Si", "Si", "Si", "Si", "Si", "Si", "Si", "Si", "Si", "Si", "Si", "Si", "Si", "Si", "Si", "Si", "Si", "Si", "Si", "Ru", "Si", "Si", "Si", "Si", "Si", "Si", "Si", "Si", "Ru", "Ru", "Ru", "Ru", "Ru", "Ru", "Ru", "Ru", "Al", "Al", "Al", "Al", "Al", "Al", "Al", "Al", "Ru", "Ru", "Ru", "Ru", "Ru", "Ru", "Ru", "Ru", "Al", "Al", "Al", "Al", "Al", "Al", "Al", "Al", "Ru", "Ru", "Ru", "Ru", "Ru", "Ru", "Ru", "Ru", "Al", "Al", "Al", "Al", "Al", "Al", "Al", "Al"], "cartesian_positions_angstrom": [[1.156, 6.713, -16.731], [-3.668, 1.914, -16.723], [-1.743, 5.757, -16.708], [-0.768, 2.88, -16.703], [-2.709, 8.631, -16.691], [-5.586, 7.674, -16.703], [-4.63, 4.789, -16.702], [-7.501, 3.823, -16.682], [-1.743, 0.933, -15.399], [-2.734, 3.839, -15.358], [-0.746, 7.669, -15.358], [0.206, 4.84, -15.352], [-3.69, 6.685, -15.335], [-6.52, 5.73, -15.331], [-5.577, 2.874, -15.338], [-4.647, 9.605, -15.332], [-0.728, 2.948, -13.753], [-3.66, 1.908, -13.715], [-1.758, 5.775, -13.694], [-2.706, 8.596, -13.698], [1.169, 6.699, -13.647], [-5.611, 7.654, -13.609], [-7.499, 3.781, -13.582], [-4.701, 4.77, -13.538], [-1.67, 1.082, -12.773], [-2.549, 3.83, -12.597], [-0.859, 7.634, -12.533], [-1.776, 10.436, -12.499], [-3.669, 6.717, -12.494], [-4.594, 9.448, -12.484], [0.154, 4.829, -12.406], [-6.658, 5.842, -12.401], [-4.183, 4.375, -11.097], [0.865, 8.134, -11.062], [3.3, 7.547, -10.996], [-0.585, 9.797, -10.414], [0.072, 5.948, -10.286], [0.324, 1.842, -10.109], [-3.755, 6.558, -10.073], [-4.047, 9.124, -10.046], [-1.893, 1.785, -9.155], [-1.846, 5.835, -8.927], [-2.128, 9.606, -8.744], [1.8, 5.7, -8.728], [-5.584, 5.886, -8.71], [-2.001, 3.786, -7.684], [1.96, 7.721, -7.527], [-1.869, 7.673, -7.431], [-5.771, 3.878, -7.453], [1.882, 3.866, -7.302], [0.059, 7.71, -6.112], [-3.822, 3.822, -6.152], [-3.814, 7.689, -6.081], [-7.702, 3.869, -6.114], [-0.124, 3.823, -6.139], [0.0, 9.616, -4.76], [-3.846, 5.77, -4.76], [-3.846, 9.616, -4.76], [0.0, 1.923, -4.76], [0.0, 5.77, -4.76], [1.923, 5.77, -3.4], [-1.923, 1.923, -3.4], [-1.923, 5.77, -3.4], [-1.923, 9.616, -3.4], [-5.77, 5.77, -3.4], [1.923, 7.693, -2.04], [-1.923, 3.846, -2.04], [-1.923, 7.693, -2.04], [-5.77, 3.846, -2.04], [-5.77, 7.693, -2.04], [-3.846, 7.693, -0.68], [-7.693, 3.846, -0.68], [0.0, 3.846, -0.68], [0.0, 7.693, -0.68], [-3.846, 3.846, -0.68], [-3.846, 9.616, 0.68], [0.0, 1.923, 0.68], [0.0, 5.77, 0.68], [0.0, 9.616, 0.68], [-3.846, 5.77, 0.68], [-1.923, 5.77, 2.04], [-1.923, 9.616, 2.04], [-5.77, 5.77, 2.04], [1.923, 5.77, 2.04], [-1.923, 1.923, 2.04], [-1.923, 7.693, 3.4], [-5.77, 3.846, 3.4], [-5.77, 7.693, 3.4], [1.923, 7.693, 3.4], [-1.923, 3.846, 3.4], [0.0, 3.846, 4.76], [0.0, 7.693, 4.76], [-3.846, 3.846, 4.76], [-3.846, 7.693, 4.76], [-3.846, 11.539, 4.76], [-0.011, 5.785, 6.128], [0.049, 9.595, 6.111], [-3.853, 5.764, 6.113], [-3.912, 9.626, 6.138], [0.021, 1.93, 6.101], [-1.921, 9.624, 7.387], [-1.94, 5.758, 7.482], [-5.762, 5.761, 7.47], [-1.857, 1.902, 7.486], [1.843, 5.848, 7.57], [-1.995, 7.739, 8.773], [-5.803, 3.798, 8.766], [-1.929, 3.829, 8.831], [-5.738, 7.684, 8.825], [1.926, 7.794, 9.036], [-3.906, 3.522, 10.084], [0.009, 3.703, 10.164], [-3.767, 10.857, 10.131], [-3.932, 8.373, 10.267], [0.072, 8.763, 10.31], [0.353, 5.933, 10.981], [-1.73, 7.221, 11.006], [-4.051, 4.511, 12.304], [-0.212, 2.715, 12.332], [-7.005, 3.672, 12.374], [-4.926, 7.616, 12.399], [-3.097, 1.709, 12.492], [1.825, 6.609, 12.61], [-1.314, 5.472, 12.617], [-2.212, 8.686, 12.624], [-5.962, 5.608, 13.442], [0.752, 4.642, 13.564], [-3.134, 6.551, 13.583], [-1.156, 0.825, 13.628], [-2.156, 3.601, 13.627], [-0.255, 7.503, 13.66], [-5.037, 2.759, 13.673], [-4.079, 9.491, 13.768], [-0.191, 2.741, 15.265], [-4.076, 4.675, 15.266], [-5.049, 7.516, 15.277], [-6.934, 3.727, 15.293], [-3.136, 1.739, 15.31], [-1.187, 5.606, 15.313], [1.666, 6.594, 15.327], [-2.132, 8.49, 15.335], [-5.995, 5.618, 16.66], [0.739, 4.654, 16.662], [-2.153, 3.683, 16.65], [-1.179, 0.823, 16.661], [-3.122, 6.578, 16.651], [-5.031, 2.746, 16.693], [-0.232, 7.532, 16.692], [-4.076, 9.468, 16.689], [-2.164, 8.497, 18.149], [-1.207, 5.611, 18.139], [1.708, 6.594, 18.147], [-5.027, 7.544, 18.138], [-4.06, 4.664, 18.136], [-3.098, 1.774, 18.142], [-0.234, 2.736, 18.131], [-6.969, 3.701, 18.143], [-3.119, 6.579, 19.63], [-2.151, 3.698, 19.622], [0.733, 4.661, 19.589], [-5.994, 5.626, 19.596], [-5.037, 2.734, 19.601], [-0.231, 7.547, 19.596], [-1.185, 0.822, 19.629], [-4.075, 9.469, 19.629], [-2.147, 8.508, 21.088], [-1.178, 5.63, 21.079], [1.684, 6.583, 21.079], [-5.049, 7.545, 21.087], [-4.089, 4.652, 21.084], [-3.124, 1.774, 21.082], [-0.209, 2.752, 21.077], [-6.944, 3.7, 21.085]]}}], "notes_on_the_results": {"notes": ["in its cell the two crystals have mixed, so the interface isn't abrupt: the barrier there is that of the mixed layer found, and not of the contact's own crystal and face, and the interface energy includes the heat of that reaction, as far as this thin cell and short search let it go", "the search could add or remove atoms at the chemical potentials given, as if from a reservoir, and the interface energy includes what that gained; had the two crystals been their only source, with pure elements left over, the same cells would give 0.83 J/m², or less if those elements reacted in turn"]}, "run_times": ["structure search with the learned potential PET-MAD, 6 runs (119 to 193 atoms): 406 to 1,040 s each on 16 vCPUs (AMD EPYC, Intel Xeon).", "r²SCAN relaxation in our DFT code (173 atoms): 197 s on 16 vCPUs (AMD EPYC).", "r²SCAN single point in our DFT code (173 atoms): 923 s on 16 vCPUs (AMD EPYC)."]}